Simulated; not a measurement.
{"formula": "Cu4CdZnSn2S8", "space_group": "P-42m", "property": "point defect", "of": {"defect": "interstitial H"}, "method": {"name": "HSE06 supercell at one k-point, with the atoms held where r²SCAN left them after a search in PBEsol, and corrected for its size", "program": "VASP 6.6.1, with our DFT code for the band gap and the permittivities, and pydefect 0.10.1 for the correction", "known_error": "Hydrogen's levels were 0.09 eV from measured ones on average in eight semiconductors."}, "notes": ["Only its likeliest places were calculated, so a lower one may have been missed. Only the nearest neighbours are listed, so longer bonds may be left out.", "The remaining notes are on the crystal's structure and ground state.", "r²SCAN puts Cu's and Ag's filled d levels too high, so such a compound's gap is typically 0.6 to 1.1 eV too narrow, and can close."], "caution": "Some of these results are doubtful; see the notes after them.", "structure": {"cell": {"a": 5.488, "c": 10.894}, "sites": [["Cu", "4m", 0, 0.5, 0.256], ["Cd", "1a", 0, 0, 0], ["Zn", "1b", 0.5, 0.5, 0.5], ["Sn", "1c", 0, 0, 0.5], ["Sn", "1d", 0.5, 0.5, 0], ["S", "4n", 0.2569, 0.2569, 0.142], ["S", "4n", 0.2558, 0.2558, 0.6303]], "relaxed_in": "r²SCAN", "starting_structure": "a calculated one from the Materials Project"}, "values": {"host_band_gap_eV": 1.14, "stable_charges": [1, -1], "further_charges_may_be_stable": true, "transition_levels": [{"charges": "+1/-1", "above_valence_band_eV": 1.09, "below_conduction_band_eV": 0.04}]}, "ground_state": {"method": "r²SCAN", "program": "our DFT code", "energy_above_hull_meV_per_atom": 10, "magnetic_order": "none"}, "notes_on_the_results": {"notes": ["Charges from +1 to −1 were calculated, in a supercell of 64 atoms whose images lie 11.0 Å apart. There, at one mean-value k-point, away from Γ, VASP relaxed twelve defect structures with PBEsol, and then, with r²SCAN, the best at each charge that the defect held. A relaxation stops, often at its first step in the second functional, once it is predicted to gain under 4 meV more in the first or 8 meV in the second, and that gain is counted. One that runs out of steps may have up to 50 meV left. The size correction (after Kumagai and Oba) uses a static permittivity of 11.0 to 11.5 by axis, from our DFT code's perturbation theory with r²SCAN. That functional gives this crystal a direct gap of only 0.31 eV, so the permittivity is a rough one, from a coarse k-mesh that avoids the points of high symmetry.", "VASP then ran HSE06 on three of the defect's structures and on the perfect cell, with the atoms held. Those are the states that were stable in r²SCAN or might become so, and the hybrid hasn't tested any other charge. The valence-band top is the perfect cell's highest level, moved by r²SCAN's step from its k-point to the true top, and the gap of 1.1 eV is HSE06's by our DFT code. These values leave out spin–orbit coupling, which narrows the ground state's gap by 0.02 eV.", "As the Fermi level rises through the gap, the defect's charge goes from +1 to −1. (+1/−1) lies 1.09 eV above the valence-band top and 0.04 eV below the conduction-band bottom. It takes more than one electron at once, but there the charge 0 lies 0.03 eV higher by a hydrogen-like estimate, so near that a negative U isn't shown.", "Counting from the valence-band top, the study from r²SCAN's energies, in the same gap, has (+1/−1) at 1.06 eV.", "At a charge of +1, it has 1 S at 1.40 Å, and one Cu atom has moved 0.7 Å away from it. At a charge of −1, it has 1 Sn at 1.79 Å.", "The level (+1/−1) lies so near the conduction-band bottom that the charge −1 may not be stable."]}, "run_times": {"this_property": ["Our DFT code, r²SCAN single point (16 atoms, 36 k-points): 11 s on 4 vCPUs (Intel Xeon).", "Our DFT code, HSE06 single point with band energies (16 atoms, 75 k-points, bands at 4 k-points): 4.2 min on 16 vCPUs (Intel Xeon).", "Our DFT code, r²SCAN single point with band energies (16 atoms, 64 k-points, bands at 4 k-points): 12 s on 4 vCPUs (Intel Xeon).", "Our DFT code, r²SCAN DFPT permittivity and Born charges with their ground state (16 atoms, 32 k-points): 3.0 min on 16 vCPUs (Intel Xeon).", "Our DFT code, r²SCAN DFPT Γ-point phonons with their ground state (16 atoms, 32 k-points): 17 min on 16 vCPUs (Intel Xeon).", "pydefect, finite-size charge corrections, 14 runs: 2 to 3 s each on 4 vCPUs (AMD EPYC), summing to 41 s.", "Its runs, timed or not, include those on the perfect crystal, and the semilocal search for the defect's structures."]}}